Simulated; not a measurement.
{"material": "amorphous Ge₀.₇Al₀.₃O₁.₈₅ on GaN", "family": "amorphous insulators on GaN and silicon carbide", "design": {"channel": "GaN", "host": "Ge", "guest": "Al", "share": 0.3, "nitrogen": 0}, "what": "one periodic stack of amorphous Ge₀.₇Al₀.₃O₁.₈₅ and GaN(0001), with two interfaces", "formula": "Al12Ga120Ge28H18N120O83", "method": "Quenched from the melt with the learned potential PET-MAD, and partly relaxed in r²SCAN with the channel's inner planes held. The barriers use this stack's line-up, HSE06 edges for the channel, and dielectric-dependent PBE0 edges for the vibrating glass. The channel is two mirrored halves, whose backs are capped with hydrogen and face each other across a gap.", "check_against_measurements": {"summary": "Barriers for holes were compared with 18 photoemission values from three groups, mostly of simple oxides on GaN. A change of insulator within one group's values was 0.63 eV off, against 1.03 eV for predicting no change, but among the metal oxides alone it was hardly better than predicting no change. Barriers for electrons failed the same check (1.6 eV off, no better than no change), and oxynitrides, the interface's own dipole and the other properties are unchecked.", "properties": {"barrier for holes": {"bar": "missed, with an error in a change of 0.63 eV, where 0.5 was allowed and predicting no change gives 1.03", "least_change_taken_as_resolved": "0.65 eV"}}, "failed": {"barrier for electrons": "an error in a change of 1.63 eV, against a bar of 0.50 and 1.60 for predicting no change"}}, "known_limit": "Against 12 measured cases on GaN and SiC, ten of this method's conduction edges were within about 0.8 eV, as often high as low. MgO's was about 3 eV too low, and that of an oxide of Al and Ti 1.5 eV too high. So a change in the barrier for electrons between insulators was no better than predicting none.", "caveats": ["By our own rule, a cell is partly crystallised if its cations' strongest Bragg peak is over half a perfect crystal's. Glassy ones have 0.15 to 0.4 of it, and some lie between.", "The hybrid's gaps of these glasses can miss those of real films by about 2 eV either way. Silica's is 9.9 eV against a measured 8.9 (Afanas'ev and Stesmans, 2000), and MgO's barriers on GaN are 2.3 eV for holes and 0.1 for electrons, against a measured 1.2 and 2.8 (Supardan and colleagues, 2019)."], "quench_ps": 13.8, "partly_crystallised": false, "strongest_bragg_peak_of_the_cations": 0.22, "barriers_ev": {"electrons": 1.852, "holes": 1.753}, "r2scan_gap_at_one_k_point_ev": 2.319, "largest_force_left_ev_angstrom": 0.108, "structure_from_learned_potential": {"lattice_angstrom": [[9.567, 5.524, 0.0], [-9.567, 5.524, 0.0], [0.0, 0.0, 46.071]], "sites_fractional": [["Ga", 0.0081, 0.5026, 0.6081], ["Ga", 0.1709, 0.8413, 0.6089], ["Ga", 0.9973, 0.0057, 0.6105], ["Ga", 0.1717, 0.3368, 0.6059], ["Ga", 0.3426, 0.6709, 0.6074], ["Ga", 0.3309, 0.1641, 0.6081], ["Ga", 0.5027, 0.4982, 0.609], ["Ga", 0.6688, 0.8348, 0.6089], ["Ga", 0.5036, 0.0035, 0.607], ["Ga", 0.6671, 0.332, 0.6091], ["Ga", 0.8373, 0.6653, 0.6099], ["Ga", 0.8331, 0.1667, 0.609], ["N", 0.1728, 0.6728, 0.5958], ["N", 0.3339, 0.9999, 0.5938], ["N", 0.1647, 0.1666, 0.5942], ["N", 0.3414, 0.5048, 0.5936], ["N", 0.5036, 0.8358, 0.594], ["N", 0.5, 0.3303, 0.595], ["N", 0.6733, 0.6674, 0.5959], ["N", 0.8319, 0.0004, 0.5943], ["N", 0.6695, 0.1694, 0.5943], ["N", 0.8389, 0.5016, 0.596], ["N", 0.9997, 0.8355, 0.5968], ["N", 0.002, 0.3361, 0.5946], ["Ga", 0.1679, 0.6681, 0.5527], ["Ga", 0.3333, 0.9999, 0.5521], ["Ga", 0.166, 0.1658, 0.5524], ["Ga", 0.3351, 0.5008, 0.5519], ["Ga", 0.5009, 0.8338, 0.5522], ["Ga", 0.4998, 0.3327, 0.5528], ["Ga", 0.6677, 0.667, 0.5531], ["Ga", 0.8332, 0.0, 0.5527], ["Ga", 0.6674, 0.1672, 0.5525], ["Ga", 0.8337, 0.5002, 0.5529], ["Ga", 0.9995, 0.8339, 0.5534], ["Ga", 0.9995, 0.3332, 0.5524], ["N", 0.0, 0.5, 0.5387], ["N", 0.1667, 0.8333, 0.5387], ["N", 0.0, 0.0, 0.5387], ["N", 0.1667, 0.3333, 0.5387], ["N", 0.3333, 0.6667, 0.5387], ["N", 0.3333, 0.1667, 0.5387], ["N", 0.5, 0.5, 0.5387], ["N", 0.6667, 0.8333, 0.5387], ["N", 0.5, 0.0, 0.5387], ["N", 0.6667, 0.3333, 0.5387], ["N", 0.8333, 0.6667, 0.5387], ["N", 0.8333, 0.1667, 0.5387], ["Ga", 0.0, 0.5, 0.4963], ["Ga", 0.1667, 0.8333, 0.4963], ["Ga", 0.0, 0.0, 0.4963], ["Ga", 0.1667, 0.3333, 0.4963], ["Ga", 0.3333, 0.6667, 0.4963], ["Ga", 0.3333, 0.1667, 0.4963], ["Ga", 0.5, 0.5, 0.4963], ["Ga", 0.6667, 0.8333, 0.4963], ["Ga", 0.5, 0.0, 0.4963], ["Ga", 0.6667, 0.3333, 0.4963], ["Ga", 0.8333, 0.6667, 0.4963], ["Ga", 0.8333, 0.1667, 0.4963], ["N", 0.1667, 0.6667, 0.4824], ["N", 0.3333, 1.0, 0.4824], ["N", 0.1667, 0.1667, 0.4824], ["N", 0.3333, 0.5, 0.4824], ["N", 0.5, 0.8333, 0.4824], ["N", 0.5, 0.3333, 0.4824], ["N", 0.6667, 0.6667, 0.4824], ["N", 0.8333, 1.0, 0.4824], ["N", 0.6667, 0.1667, 0.4824], ["N", 0.8333, 0.5, 0.4824], ["N", 0.0, 0.8333, 0.4824], ["N", 1.0, 0.3333, 0.4824], ["Ga", 0.1667, 0.6667, 0.4399], ["Ga", 0.3333, 1.0, 0.4399], ["Ga", 0.1667, 0.1667, 0.4399], ["Ga", 0.3333, 0.5, 0.4399], ["Ga", 0.5, 0.8333, 0.4399], ["Ga", 0.5, 0.3333, 0.4399], ["Ga", 0.6667, 0.6667, 0.4399], ["Ga", 0.8333, 1.0, 0.4399], ["Ga", 0.6667, 0.1667, 0.4399], ["Ga", 0.8333, 0.5, 0.4399], ["Ga", 0.0, 0.8333, 0.4399], ["Ga", 1.0, 0.3333, 0.4399], ["N", 0.0, 0.5, 0.426], ["N", 0.1667, 0.8333, 0.426], ["N", 0.0, 0.0, 0.426], ["N", 0.1667, 0.3333, 0.426], ["N", 0.3333, 0.6667, 0.426], ["N", 0.3333, 0.1667, 0.426], ["N", 0.5, 0.5, 0.426], ["N", 0.6667, 0.8333, 0.426], ["N", 0.5, 0.0, 0.426], ["N", 0.6667, 0.3333, 0.426], ["N", 0.8333, 0.6667, 0.426], ["N", 0.8333, 0.1667, 0.426], ["Ga", 0.0, 0.5, 0.3835], ["Ga", 0.1667, 0.8333, 0.3835], ["Ga", 0.0, 0.0, 0.3835], ["Ga", 0.1667, 0.3333, 0.3835], ["Ga", 0.3333, 0.6667, 0.3835], ["Ga", 0.3333, 0.1667, 0.3835], ["Ga", 0.5, 0.5, 0.3835], ["Ga", 0.6667, 0.8333, 0.3835], ["Ga", 0.5, 0.0, 0.3835], ["Ga", 0.6667, 0.3333, 0.3835], ["Ga", 0.8333, 0.6667, 0.3835], ["Ga", 0.8333, 0.1667, 0.3835], ["N", 0.1667, 0.6667, 0.3696], ["N", 0.3333, 1.0, 0.3696], ["N", 0.1667, 0.1667, 0.3696], ["N", 0.3333, 0.5, 0.3696], ["N", 0.5, 0.8333, 0.3696], ["N", 0.5, 0.3333, 0.3696], ["N", 0.6667, 0.6667, 0.3696], ["N", 0.8333, 1.0, 0.3696], ["N", 0.6667, 0.1667, 0.3696], ["N", 0.8333, 0.5, 0.3696], ["N", 0.0, 0.8333, 0.3696], ["N", 1.0, 0.3333, 0.3696], ["H", 0.3333, 1.0, 0.3475], ["H", 0.1667, 0.1667, 0.3475], ["H", 0.3333, 0.5, 0.3475], ["H", 0.5, 0.8333, 0.3475], ["H", 0.6667, 0.6667, 0.3475], ["H", 0.6667, 0.1667, 0.3475], ["H", 0.8333, 0.5, 0.3475], ["H", 0.0, 0.8333, 0.3475], ["H", 1.0, 0.3333, 0.3475], ["Ga", 0.998, 0.4951, 0.9998], ["Ga", 0.1672, 0.8389, 0.0011], ["Ga", 0.0031, 0.001, 0.002], ["Ga", 0.1704, 0.3309, 0.9991], ["Ga", 0.3325, 0.6685, 0.9995], ["Ga", 0.3405, 0.1726, 0.0013], ["Ga", 0.5052, 0.5039, 0.0018], ["Ga", 0.6804, 0.8352, 0.9999], ["Ga", 0.5039, 0.0004, 0.9996], ["Ga", 0.6682, 0.3344, 0.9994], ["Ga", 0.8371, 0.6681, 0.0], ["Ga", 0.8407, 0.1655, 0.999], ["N", 0.167, 0.6687, 0.0124], ["N", 0.3374, 0.0027, 0.0139], ["N", 0.1727, 0.1686, 0.0149], ["N", 0.3331, 0.5034, 0.0126], ["N", 0.5047, 0.8302, 0.0119], ["N", 0.504, 0.3356, 0.0155], ["N", 0.6724, 0.6672, 0.015], ["N", 0.8387, 0.0044, 0.0157], ["N", 0.6718, 0.1665, 0.0123], ["N", 0.8349, 0.4974, 0.0142], ["N", 0.0024, 0.8349, 0.0151], ["N", 0.0043, 0.3319, 0.0141], ["Ga", 0.1663, 0.6664, 0.056], ["Ga", 0.3341, 0.0009, 0.0564], ["Ga", 0.1675, 0.1672, 0.0566], ["Ga", 0.3327, 0.4999, 0.0559], ["Ga", 0.5012, 0.8328, 0.0556], ["Ga", 0.5009, 0.3335, 0.0569], ["Ga", 0.6681, 0.6671, 0.0567], ["Ga", 0.8341, 0.0012, 0.0569], ["Ga", 0.6682, 0.1672, 0.0554], ["Ga", 0.8332, 0.4993, 0.0561], ["Ga", 0.9998, 0.8333, 0.0569], ["Ga", 0.0002, 0.3323, 0.0561], ["N", 0.0, 0.5, 0.0703], ["N", 0.1667, 0.8333, 0.0703], ["N", 0.0, 0.0, 0.0703], ["N", 0.1667, 0.3333, 0.0703], ["N", 0.3333, 0.6667, 0.0703], ["N", 0.3333, 0.1667, 0.0703], ["N", 0.5, 0.5, 0.0703], ["N", 0.6667, 0.8333, 0.0703], ["N", 0.5, 0.0, 0.0703], ["N", 0.6667, 0.3333, 0.0703], ["N", 0.8333, 0.6667, 0.0703], ["N", 0.8333, 0.1667, 0.0703], ["Ga", 0.0, 0.5, 0.1127], ["Ga", 0.1667, 0.8333, 0.1127], ["Ga", 0.0, 0.0, 0.1127], ["Ga", 0.1667, 0.3333, 0.1127], ["Ga", 0.3333, 0.6667, 0.1127], ["Ga", 0.3333, 0.1667, 0.1127], ["Ga", 0.5, 0.5, 0.1127], ["Ga", 0.6667, 0.8333, 0.1127], ["Ga", 0.5, 0.0, 0.1127], ["Ga", 0.6667, 0.3333, 0.1127], ["Ga", 0.8333, 0.6667, 0.1127], ["Ga", 0.8333, 0.1667, 0.1127], ["N", 0.1667, 0.6667, 0.1266], ["N", 0.3333, 1.0, 0.1266], ["N", 0.1667, 0.1667, 0.1266], ["N", 0.3333, 0.5, 0.1266], ["N", 0.5, 0.8333, 0.1266], ["N", 0.5, 0.3333, 0.1266], ["N", 0.6667, 0.6667, 0.1266], ["N", 0.8333, 1.0, 0.1266], ["N", 0.6667, 0.1667, 0.1266], ["N", 0.8333, 0.5, 0.1266], ["N", 0.0, 0.8333, 0.1266], ["N", 1.0, 0.3333, 0.1266], ["Ga", 0.1667, 0.6667, 0.1691], ["Ga", 0.3333, 1.0, 0.1691], ["Ga", 0.1667, 0.1667, 0.1691], ["Ga", 0.3333, 0.5, 0.1691], ["Ga", 0.5, 0.8333, 0.1691], ["Ga", 0.5, 0.3333, 0.1691], ["Ga", 0.6667, 0.6667, 0.1691], ["Ga", 0.8333, 1.0, 0.1691], ["Ga", 0.6667, 0.1667, 0.1691], ["Ga", 0.8333, 0.5, 0.1691], ["Ga", 0.0, 0.8333, 0.1691], ["Ga", 1.0, 0.3333, 0.1691], ["N", 0.0, 0.5, 0.183], ["N", 0.1667, 0.8333, 0.183], ["N", 0.0, 0.0, 0.183], ["N", 0.1667, 0.3333, 0.183], ["N", 0.3333, 0.6667, 0.183], ["N", 0.3333, 0.1667, 0.183], ["N", 0.5, 0.5, 0.183], ["N", 0.6667, 0.8333, 0.183], ["N", 0.5, 0.0, 0.183], ["N", 0.6667, 0.3333, 0.183], ["N", 0.8333, 0.6667, 0.183], ["N", 0.8333, 0.1667, 0.183], ["Ga", 0.0, 0.5, 0.2255], ["Ga", 0.1667, 0.8333, 0.2255], ["Ga", 0.0, 0.0, 0.2255], ["Ga", 0.1667, 0.3333, 0.2255], ["Ga", 0.3333, 0.6667, 0.2255], ["Ga", 0.3333, 0.1667, 0.2255], ["Ga", 0.5, 0.5, 0.2255], ["Ga", 0.6667, 0.8333, 0.2255], ["Ga", 0.5, 0.0, 0.2255], ["Ga", 0.6667, 0.3333, 0.2255], ["Ga", 0.8333, 0.6667, 0.2255], ["Ga", 0.8333, 0.1667, 0.2255], ["N", 0.1667, 0.6667, 0.2394], ["N", 0.3333, 1.0, 0.2394], ["N", 0.1667, 0.1667, 0.2394], ["N", 0.3333, 0.5, 0.2394], ["N", 0.5, 0.8333, 0.2394], ["N", 0.5, 0.3333, 0.2394], ["N", 0.6667, 0.6667, 0.2394], ["N", 0.8333, 1.0, 0.2394], ["N", 0.6667, 0.1667, 0.2394], ["N", 0.8333, 0.5, 0.2394], ["N", 0.0, 0.8333, 0.2394], ["N", 1.0, 0.3333, 0.2394], ["H", 0.3333, 1.0, 0.2615], ["H", 0.1667, 0.1667, 0.2615], ["H", 0.3333, 0.5, 0.2615], ["H", 0.5, 0.8333, 0.2615], ["H", 0.6667, 0.6667, 0.2615], ["H", 0.6667, 0.1667, 0.2615], ["H", 0.8333, 0.5, 0.2615], ["H", 0.0, 0.8333, 0.2615], ["H", 1.0, 0.3333, 0.2615], ["Ge", 0.2248, 0.0143, 0.6735], ["O", 0.0475, 0.2441, 0.689], ["O", 0.0164, 0.4503, 0.9617], ["O", 0.6083, 0.3492, 0.8032], ["Ge", 0.9156, 0.1013, 0.6703], ["O", 0.7977, 0.0068, 0.6992], ["O", 0.0616, 0.672, 0.9168], ["O", 0.1767, 0.2107, 0.8636], ["O", 0.5151, 0.5083, 0.9628], ["O", 0.5462, 0.1859, 0.8875], ["O", 0.2288, 0.5802, 0.8106], ["Al", 0.1795, 0.2229, 0.7036], ["O", 0.5906, 0.8606, 0.8606], ["O", 0.7024, 0.6808, 0.8911], ["Ge", 0.6004, 0.5065, 0.8158], ["O", 0.8747, 0.2547, 0.7338], ["Al", 0.1327, 0.6957, 0.738], ["O", 0.2956, 0.1354, 0.6462], ["Ge", 0.2002, 0.4972, 0.6645], ["O", 0.072, 0.5444, 0.6504], ["O", 0.1447, 0.8422, 0.6508], ["O", 0.6431, 0.4607, 0.6987], ["O", 0.3294, 0.0558, 0.8526], ["Al", 0.2275, 0.4824, 0.7361], ["O", 0.9394, 0.5395, 0.8023], ["Al", 0.1034, 0.617, 0.8231], ["O", 0.6845, 0.3247, 0.6482], ["O", 0.1275, 0.0461, 0.6982], ["O", 0.4795, 0.8324, 0.7968], ["O", 0.1709, 0.3035, 0.9591], ["Ge", 0.6578, 0.189, 0.8616], ["O", 0.8017, 0.2247, 0.7923], ["Al", 0.7872, 0.3668, 0.8036], ["O", 0.7725, 0.8446, 0.9665], ["Ge", 0.335, 0.8718, 0.9412], ["Ge", 0.2981, 0.2681, 0.7645], ["O", 0.9467, 0.6156, 0.7452], ["O", 0.3491, 0.3282, 0.6922], ["O", 0.2109, 0.0863, 0.7601], ["Ge", 0.3854, 0.6278, 0.7948], ["O", 0.8998, 0.654, 0.9643], ["O", 0.0501, 0.5485, 0.8581], ["O", 0.4771, 0.9896, 0.6453], ["Ge", 0.8965, 0.4278, 0.7356], ["O", 0.4926, 0.5855, 0.8147], ["O", 0.3549, 0.6551, 0.6488], ["Ge", 0.6357, 0.5039, 0.8873], ["O", 0.2947, 0.3086, 0.8018], ["O", 0.3381, 0.919, 0.9063], ["O", 0.283, 0.6896, 0.9504], ["Ge", 0.0447, 0.6745, 0.6699], ["O", 0.0195, 0.1339, 0.9183], ["Al", 0.5678, 0.2747, 0.7672], ["O", 0.8754, 0.6631, 0.8532], ["O", 0.3526, 0.0162, 0.6958], ["Ge", 0.4653, 0.9327, 0.763], ["O", 0.7251, 0.9418, 0.919], ["Ge", 0.1719, 0.9294, 0.8398], ["Ge", 0.5024, 0.4707, 0.6832], ["Al", 0.0245, 0.2878, 0.939], ["O", 0.9524, 0.0691, 0.7702], ["O", 0.234, 0.1058, 0.9095], ["O", 0.6434, 0.3326, 0.9601], ["O", 0.1799, 0.8661, 0.9592], ["Ge", 0.7381, 0.0948, 0.7215], ["O", 0.3527, 0.2085, 0.9605], ["Ge", 0.01, 0.7702, 0.9391], ["O", 0.3686, 0.5762, 0.7592], ["O", 0.5479, 0.5024, 0.6467], ["O", 0.6521, 0.8302, 0.6481], ["O", 0.8378, 0.1707, 0.648], ["Ge", 0.8703, 0.984, 0.9423], ["O", 0.026, 0.2417, 0.8188], ["Ge", 0.8823, 0.1301, 0.7975], ["O", 0.8866, 0.9584, 0.8719], ["Ge", 0.1162, 0.563, 0.9326], ["O", 0.8924, 0.463, 0.6965], ["O", 0.1662, 0.7973, 0.8201], ["O", 0.4995, 0.3881, 0.9104], ["O", 0.7792, 0.1442, 0.8753], ["O", 0.4834, 0.8545, 0.6948], ["Al", 0.3632, 0.0767, 0.8901], ["O", 0.0945, 0.4231, 0.9125], ["Al", 0.8774, 0.7887, 0.8784], ["O", 0.6365, 0.1459, 0.7005], ["O", 0.2993, 0.8054, 0.7525], ["Al", 0.186, 0.1582, 0.9425], ["O", 0.8773, 0.1495, 0.9594], ["O", 0.2427, 0.5315, 0.6997], ["O", 0.5792, 0.0779, 0.8311], ["Ge", 0.1618, 0.2126, 0.8273], ["O", 0.9457, 0.8543, 0.9175], ["Ge", 0.6011, 0.9338, 0.8262], ["O", 0.7647, 0.9702, 0.8138], ["O", 0.7776, 0.3536, 0.844], ["Al", 0.8889, 0.6429, 0.7796], ["Ge", 0.7556, 0.4491, 0.6745], ["O", 0.9696, 0.0027, 0.6494], ["O", 0.1963, 0.3664, 0.6445], ["Ge", 0.4952, 0.0105, 0.682], ["Ge", 0.0522, 0.9897, 0.7779], ["O", 0.8734, 0.6207, 0.6549], ["O", 0.5237, 0.6307, 0.6956], ["O", 0.1091, 0.0295, 0.8161], ["O", 0.4664, 0.3392, 0.7531], ["O", 0.7376, 0.6245, 0.7948], ["Ge", 0.7401, 0.9718, 0.8822], ["O", 0.0403, 0.0159, 0.9624], ["O", 0.1332, 0.7348, 0.7013], ["O", 0.9968, 0.8203, 0.7743], ["O", 0.7503, 0.3812, 0.7598], ["O", 0.7741, 0.4655, 0.8953], ["Ge", 0.5154, 0.3657, 0.9473], ["Ge", 0.5159, 0.7489, 0.6722], ["O", 0.4835, 0.0935, 0.7692], ["O", 0.4826, 0.9769, 0.9605], ["O", 0.5702, 0.4486, 0.8518], ["O", 0.0689, 0.9064, 0.8703], ["Ge", 0.8855, 0.5187, 0.8651], ["Al", 0.0781, 0.0668, 0.8869], ["O", 0.088, 0.5119, 0.7441], ["O", 0.6279, 0.9695, 0.7479], ["O", 0.1994, 0.3084, 0.7396]]}, "structure_after_r2scan": {"lattice_angstrom": [[9.567, 5.524, 0.0], [-9.567, 5.524, 0.0], [0.0, 0.0, 46.071]], "sites_fractional": [["Ga", 0.005, 0.502, 0.6082], ["Ga", 0.1689, 0.8405, 0.6089], ["Ga", 0.994, 0.004, 0.6108], ["Ga", 0.1687, 0.3359, 0.6064], ["Ga", 0.3405, 0.6704, 0.6077], ["Ga", 0.3288, 0.1636, 0.6084], ["Ga", 0.5, 0.4969, 0.609], ["Ga", 0.6662, 0.834, 0.6093], ["Ga", 0.5014, 0.0029, 0.6073], ["Ga", 0.6648, 0.3311, 0.6091], ["Ga", 0.8337, 0.6644, 0.6099], ["Ga", 0.8302, 0.1651, 0.6091], ["N", 0.1707, 0.672, 0.5959], ["N", 0.3317, 0.9996, 0.5939], ["N", 0.1624, 0.1659, 0.5947], ["N", 0.3385, 0.5036, 0.5939], ["N", 0.5016, 0.835, 0.5942], ["N", 0.498, 0.3296, 0.595], ["N", 0.67, 0.6662, 0.596], ["N", 0.8295, 0.999, 0.5943], ["N", 0.667, 0.1684, 0.5943], ["N", 0.8367, 0.5011, 0.5961], ["N", 0.9975, 0.8346, 0.5968], ["N", 0.9988, 0.3352, 0.5948], ["Ga", 0.1677, 0.668, 0.5528], ["Ga", 0.3332, 0.0001, 0.5522], ["Ga", 0.1657, 0.1658, 0.5527], ["Ga", 0.3347, 0.5006, 0.5521], ["Ga", 0.5007, 0.8338, 0.5523], ["Ga", 0.4995, 0.3324, 0.5529], ["Ga", 0.6673, 0.667, 0.5532], ["Ga", 0.8329, 0.9998, 0.5528], ["Ga", 0.667, 0.1669, 0.5525], ["Ga", 0.8335, 0.5001, 0.5529], ["Ga", 0.9991, 0.8339, 0.5534], ["Ga", 0.9991, 0.333, 0.5525], ["N", 0.0, 0.5, 0.5387], ["N", 0.1667, 0.8333, 0.5387], ["N", 0.0, 0.0, 0.5387], ["N", 0.1667, 0.3333, 0.5387], ["N", 0.3333, 0.6667, 0.5387], ["N", 0.3333, 0.1667, 0.5387], ["N", 0.5, 0.5, 0.5387], ["N", 0.6667, 0.8333, 0.5387], ["N", 0.5, 0.0, 0.5387], ["N", 0.6667, 0.3333, 0.5387], ["N", 0.8333, 0.6667, 0.5387], ["N", 0.8333, 0.1667, 0.5387], ["Ga", 0.0, 0.5, 0.4963], ["Ga", 0.1667, 0.8333, 0.4963], ["Ga", 0.0, 0.0, 0.4963], ["Ga", 0.1667, 0.3333, 0.4963], ["Ga", 0.3333, 0.6667, 0.4963], ["Ga", 0.3333, 0.1667, 0.4963], ["Ga", 0.5, 0.5, 0.4963], ["Ga", 0.6667, 0.8333, 0.4963], ["Ga", 0.5, 0.0, 0.4963], ["Ga", 0.6667, 0.3333, 0.4963], ["Ga", 0.8333, 0.6667, 0.4963], ["Ga", 0.8333, 0.1667, 0.4963], ["N", 0.1667, 0.6667, 0.4824], ["N", 0.3333, 1.0, 0.4824], ["N", 0.1667, 0.1667, 0.4824], ["N", 0.3333, 0.5, 0.4824], ["N", 0.5, 0.8333, 0.4824], ["N", 0.5, 0.3333, 0.4824], ["N", 0.6667, 0.6667, 0.4824], ["N", 0.8333, 1.0, 0.4824], ["N", 0.6667, 0.1667, 0.4824], ["N", 0.8333, 0.5, 0.4824], ["N", 0.0, 0.8333, 0.4824], ["N", 1.0, 0.3333, 0.4824], ["Ga", 0.1667, 0.6667, 0.4399], ["Ga", 0.3333, 1.0, 0.4399], ["Ga", 0.1667, 0.1667, 0.4399], ["Ga", 0.3333, 0.5, 0.4399], ["Ga", 0.5, 0.8333, 0.4399], ["Ga", 0.5, 0.3333, 0.4399], ["Ga", 0.6667, 0.6667, 0.4399], ["Ga", 0.8333, 1.0, 0.4399], ["Ga", 0.6667, 0.1667, 0.4399], ["Ga", 0.8333, 0.5, 0.4399], ["Ga", 0.0, 0.8333, 0.4399], ["Ga", 1.0, 0.3333, 0.4399], ["N", 0.0, 0.5, 0.426], ["N", 0.1667, 0.8333, 0.426], ["N", 0.0, 0.0, 0.426], ["N", 0.1667, 0.3333, 0.426], ["N", 0.3333, 0.6667, 0.426], ["N", 0.3333, 0.1667, 0.426], ["N", 0.5, 0.5, 0.426], ["N", 0.6667, 0.8333, 0.426], ["N", 0.5, 0.0, 0.426], ["N", 0.6667, 0.3333, 0.426], ["N", 0.8333, 0.6667, 0.426], ["N", 0.8333, 0.1667, 0.426], ["Ga", 0.0, 0.5, 0.3835], ["Ga", 0.1667, 0.8333, 0.3835], ["Ga", 0.0, 0.0, 0.3835], ["Ga", 0.1667, 0.3333, 0.3835], ["Ga", 0.3333, 0.6667, 0.3835], ["Ga", 0.3333, 0.1667, 0.3835], ["Ga", 0.5, 0.5, 0.3835], ["Ga", 0.6667, 0.8333, 0.3835], ["Ga", 0.5, 0.0, 0.3835], ["Ga", 0.6667, 0.3333, 0.3835], ["Ga", 0.8333, 0.6667, 0.3835], ["Ga", 0.8333, 0.1667, 0.3835], ["N", 0.1667, 0.6667, 0.3696], ["N", 0.3333, 1.0, 0.3696], ["N", 0.1667, 0.1667, 0.3696], ["N", 0.3333, 0.5, 0.3696], ["N", 0.5, 0.8333, 0.3696], ["N", 0.5, 0.3333, 0.3696], ["N", 0.6667, 0.6667, 0.3696], ["N", 0.8333, 1.0, 0.3696], ["N", 0.6667, 0.1667, 0.3696], ["N", 0.8333, 0.5, 0.3696], ["N", 0.0, 0.8333, 0.3696], ["N", 1.0, 0.3333, 0.3696], ["H", 0.3333, 1.0, 0.3475], ["H", 0.1667, 0.1667, 0.3475], ["H", 0.3333, 0.5, 0.3475], ["H", 0.5, 0.8333, 0.3475], ["H", 0.6667, 0.6667, 0.3475], ["H", 0.6667, 0.1667, 0.3475], ["H", 0.8333, 0.5, 0.3475], ["H", 0.0, 0.8333, 0.3475], ["H", 1.0, 0.3333, 0.3475], ["Ga", 0.9954, 0.4947, 0.9995], ["Ga", 0.1636, 0.838, 0.0006], ["Ga", 0.0002, 0.0009, 0.0021], ["Ga", 0.166, 0.3301, 0.9989], ["Ga", 0.3325, 0.6676, 0.0021], ["Ga", 0.3361, 0.1716, 0.001], ["Ga", 0.5026, 0.5028, 0.0021], ["Ga", 0.6772, 0.8349, 0.0002], ["Ga", 0.498, 0.9984, 0.9987], ["Ga", 0.6643, 0.3332, 0.999], ["Ga", 0.8328, 0.6667, 0.0004], ["Ga", 0.8361, 0.1645, 0.9993], ["N", 0.1651, 0.6684, 0.0123], ["N", 0.3333, 0.0016, 0.0136], ["N", 0.1695, 0.1686, 0.0148], ["N", 0.3302, 0.5007, 0.0132], ["N", 0.5034, 0.8317, 0.0125], ["N", 0.5006, 0.3339, 0.0154], ["N", 0.6689, 0.6667, 0.0153], ["N", 0.8364, 0.004, 0.0158], ["N", 0.6667, 0.1645, 0.0119], ["N", 0.8319, 0.4961, 0.014], ["N", 0.9995, 0.8339, 0.015], ["N", 0.0013, 0.3319, 0.014], ["Ga", 0.1655, 0.6665, 0.0561], ["Ga", 0.3335, 0.0008, 0.0561], ["Ga", 0.1672, 0.1673, 0.0566], ["Ga", 0.3322, 0.4991, 0.0563], ["Ga", 0.5014, 0.8337, 0.0559], ["Ga", 0.5005, 0.3331, 0.0568], ["Ga", 0.6677, 0.667, 0.0568], ["Ga", 0.8339, 0.0012, 0.057], ["Ga", 0.6673, 0.1669, 0.0552], ["Ga", 0.8326, 0.499, 0.056], ["Ga", 0.9995, 0.8333, 0.0568], ["Ga", 1.0, 0.3324, 0.056], ["N", 0.0, 0.5, 0.0703], ["N", 0.1667, 0.8333, 0.0703], ["N", 0.0, 0.0, 0.0703], ["N", 0.1667, 0.3333, 0.0703], ["N", 0.3333, 0.6667, 0.0703], ["N", 0.3333, 0.1667, 0.0703], ["N", 0.5, 0.5, 0.0703], ["N", 0.6667, 0.8333, 0.0703], ["N", 0.5, 0.0, 0.0703], ["N", 0.6667, 0.3333, 0.0703], ["N", 0.8333, 0.6667, 0.0703], ["N", 0.8333, 0.1667, 0.0703], ["Ga", 0.0, 0.5, 0.1127], ["Ga", 0.1667, 0.8333, 0.1127], ["Ga", 0.0, 0.0, 0.1127], ["Ga", 0.1667, 0.3333, 0.1127], ["Ga", 0.3333, 0.6667, 0.1127], ["Ga", 0.3333, 0.1667, 0.1127], ["Ga", 0.5, 0.5, 0.1127], ["Ga", 0.6667, 0.8333, 0.1127], ["Ga", 0.5, 0.0, 0.1127], ["Ga", 0.6667, 0.3333, 0.1127], ["Ga", 0.8333, 0.6667, 0.1127], ["Ga", 0.8333, 0.1667, 0.1127], ["N", 0.1667, 0.6667, 0.1266], ["N", 0.3333, 1.0, 0.1266], ["N", 0.1667, 0.1667, 0.1266], ["N", 0.3333, 0.5, 0.1266], ["N", 0.5, 0.8333, 0.1266], ["N", 0.5, 0.3333, 0.1266], ["N", 0.6667, 0.6667, 0.1266], ["N", 0.8333, 1.0, 0.1266], ["N", 0.6667, 0.1667, 0.1266], ["N", 0.8333, 0.5, 0.1266], ["N", 0.0, 0.8333, 0.1266], ["N", 1.0, 0.3333, 0.1266], ["Ga", 0.1667, 0.6667, 0.1691], ["Ga", 0.3333, 1.0, 0.1691], ["Ga", 0.1667, 0.1667, 0.1691], ["Ga", 0.3333, 0.5, 0.1691], ["Ga", 0.5, 0.8333, 0.1691], ["Ga", 0.5, 0.3333, 0.1691], ["Ga", 0.6667, 0.6667, 0.1691], ["Ga", 0.8333, 1.0, 0.1691], ["Ga", 0.6667, 0.1667, 0.1691], ["Ga", 0.8333, 0.5, 0.1691], ["Ga", 0.0, 0.8333, 0.1691], ["Ga", 1.0, 0.3333, 0.1691], ["N", 0.0, 0.5, 0.183], ["N", 0.1667, 0.8333, 0.183], ["N", 0.0, 0.0, 0.183], ["N", 0.1667, 0.3333, 0.183], ["N", 0.3333, 0.6667, 0.183], ["N", 0.3333, 0.1667, 0.183], ["N", 0.5, 0.5, 0.183], ["N", 0.6667, 0.8333, 0.183], ["N", 0.5, 0.0, 0.183], ["N", 0.6667, 0.3333, 0.183], ["N", 0.8333, 0.6667, 0.183], ["N", 0.8333, 0.1667, 0.183], ["Ga", 0.0, 0.5, 0.2255], ["Ga", 0.1667, 0.8333, 0.2255], ["Ga", 0.0, 0.0, 0.2255], ["Ga", 0.1667, 0.3333, 0.2255], ["Ga", 0.3333, 0.6667, 0.2255], ["Ga", 0.3333, 0.1667, 0.2255], ["Ga", 0.5, 0.5, 0.2255], ["Ga", 0.6667, 0.8333, 0.2255], ["Ga", 0.5, 0.0, 0.2255], ["Ga", 0.6667, 0.3333, 0.2255], ["Ga", 0.8333, 0.6667, 0.2255], ["Ga", 0.8333, 0.1667, 0.2255], ["N", 0.1667, 0.6667, 0.2394], ["N", 0.3333, 1.0, 0.2394], ["N", 0.1667, 0.1667, 0.2394], ["N", 0.3333, 0.5, 0.2394], ["N", 0.5, 0.8333, 0.2394], ["N", 0.5, 0.3333, 0.2394], ["N", 0.6667, 0.6667, 0.2394], ["N", 0.8333, 1.0, 0.2394], ["N", 0.6667, 0.1667, 0.2394], ["N", 0.8333, 0.5, 0.2394], ["N", 0.0, 0.8333, 0.2394], ["N", 1.0, 0.3333, 0.2394], ["H", 0.3333, 1.0, 0.2615], ["H", 0.1667, 0.1667, 0.2615], ["H", 0.3333, 0.5, 0.2615], ["H", 0.5, 0.8333, 0.2615], ["H", 0.6667, 0.6667, 0.2615], ["H", 0.6667, 0.1667, 0.2615], ["H", 0.8333, 0.5, 0.2615], ["H", 0.0, 0.8333, 0.2615], ["H", 1.0, 0.3333, 0.2615], ["Ge", 0.2193, 0.0139, 0.6739], ["O", 0.0313, 0.2348, 0.6894], ["O", 0.0057, 0.4508, 0.961], ["O", 0.5852, 0.345, 0.8034], ["Ge", 0.9013, 0.0916, 0.6708], ["O", 0.7829, 0.9978, 0.6998], ["O", 0.0354, 0.6663, 0.9156], ["O", 0.1537, 0.2063, 0.8635], ["O", 0.5073, 0.5047, 0.9633], ["O", 0.5257, 0.1859, 0.8872], ["O", 0.2081, 0.5727, 0.8117], ["Al", 0.1663, 0.2193, 0.7038], ["O", 0.5683, 0.8534, 0.8616], ["O", 0.6852, 0.6784, 0.8922], ["Ge", 0.5813, 0.5029, 0.816], ["O", 0.8576, 0.2436, 0.7361], ["Al", 0.1088, 0.6868, 0.7386], ["O", 0.2952, 0.1346, 0.6467], ["Ge", 0.1939, 0.4993, 0.6648], ["O", 0.0656, 0.5466, 0.6506], ["O", 0.1379, 0.8417, 0.6507], ["O", 0.6287, 0.4489, 0.6988], ["O", 0.3065, 0.0545, 0.8519], ["Al", 0.209, 0.4776, 0.7363], ["O", 0.918, 0.5324, 0.8024], ["Al", 0.0818, 0.6103, 0.8233], ["O", 0.6789, 0.3199, 0.6481], ["O", 0.1213, 0.0444, 0.6984], ["O", 0.4558, 0.8248, 0.7975], ["O", 0.1591, 0.3029, 0.9588], ["Ge", 0.6354, 0.1839, 0.8615], ["O", 0.7731, 0.2122, 0.794], ["Al", 0.7643, 0.3596, 0.8033], ["O", 0.7599, 0.8426, 0.9661], ["Ge", 0.3186, 0.8648, 0.9393], ["Ge", 0.2762, 0.2619, 0.765], ["O", 0.9222, 0.603, 0.7455], ["O", 0.335, 0.3275, 0.6925], ["O", 0.1866, 0.0806, 0.7604], ["Ge", 0.3638, 0.6215, 0.7953], ["O", 0.8827, 0.6514, 0.9638], ["O", 0.027, 0.543, 0.8583], ["O", 0.4669, 0.98, 0.6452], ["Ge", 0.8758, 0.416, 0.7364], ["O", 0.4733, 0.5809, 0.8147], ["O", 0.35, 0.6525, 0.6491], ["Ge", 0.6163, 0.5015, 0.8875], ["O", 0.2703, 0.3031, 0.8019], ["O", 0.3204, 0.9191, 0.905], ["O", 0.2654, 0.6834, 0.9448], ["Ge", 0.036, 0.6763, 0.6695], ["O", 0.0044, 0.1314, 0.9186], ["Al", 0.5443, 0.2665, 0.7676], ["O", 0.852, 0.6585, 0.853], ["O", 0.3438, 0.0088, 0.6959], ["Ge", 0.4428, 0.9253, 0.7631], ["O", 0.7107, 0.9432, 0.9195], ["Ge", 0.1499, 0.9239, 0.8398], ["Ge", 0.4917, 0.4652, 0.6835], ["Al", 0.0097, 0.286, 0.9392], ["O", 0.9228, 0.0544, 0.7705], ["O", 0.217, 0.1043, 0.9091], ["O", 0.6319, 0.3266, 0.9599], ["O", 0.1651, 0.8586, 0.9586], ["Ge", 0.7233, 0.0862, 0.7223], ["O", 0.341, 0.2063, 0.9603], ["Ge", 0.9934, 0.7685, 0.9389], ["O", 0.3482, 0.5706, 0.7597], ["O", 0.5357, 0.4945, 0.6469], ["O", 0.6477, 0.8245, 0.6485], ["O", 0.8217, 0.1568, 0.6479], ["Ge", 0.8579, 0.9809, 0.9419], ["O", 0.0005, 0.2318, 0.8184], ["Ge", 0.8553, 0.1187, 0.7977], ["O", 0.8668, 0.9551, 0.8721], ["Ge", 0.0951, 0.5585, 0.9302], ["O", 0.8752, 0.4454, 0.6975], ["O", 0.1445, 0.7907, 0.8206], ["O", 0.4813, 0.3856, 0.9108], ["O", 0.7564, 0.1389, 0.8751], ["O", 0.4747, 0.8493, 0.6948], ["Al", 0.3437, 0.0762, 0.8892], ["O", 0.0687, 0.4136, 0.9113], ["Al", 0.8574, 0.7852, 0.8782], ["O", 0.6274, 0.141, 0.7002], ["O", 0.276, 0.7972, 0.7532], ["Al", 0.1736, 0.1579, 0.9423], ["O", 0.8658, 0.1474, 0.9598], ["O", 0.2295, 0.5306, 0.7002], ["O", 0.5502, 0.0669, 0.8322], ["Ge", 0.1373, 0.2055, 0.8273], ["O", 0.9286, 0.8552, 0.9179], ["Ge", 0.5759, 0.9253, 0.827], ["O", 0.739, 0.9603, 0.8146], ["O", 0.7541, 0.3483, 0.8438], ["Al", 0.8694, 0.6374, 0.7797], ["Ge", 0.7453, 0.4405, 0.6752], ["O", 0.9629, 0.9986, 0.6498], ["O", 0.1814, 0.3641, 0.6451], ["Ge", 0.4871, 0.0051, 0.6818], ["Ge", 0.028, 0.9812, 0.778], ["O", 0.8627, 0.6154, 0.6558], ["O", 0.5162, 0.6261, 0.696], ["O", 0.0827, 0.0209, 0.8163], ["O", 0.4435, 0.331, 0.7532], ["O", 0.719, 0.6201, 0.7949], ["Ge", 0.7195, 0.9676, 0.8825], ["O", 0.0311, 0.0151, 0.9624], ["O", 0.1108, 0.7319, 0.7021], ["O", 0.9819, 0.8136, 0.7735], ["O", 0.7273, 0.3678, 0.7604], ["O", 0.7539, 0.4622, 0.8954], ["Ge", 0.5048, 0.3619, 0.9473], ["Ge", 0.5116, 0.7459, 0.6726], ["O", 0.4599, 0.0853, 0.7698], ["O", 0.4631, 0.9627, 0.9603], ["O", 0.55, 0.4474, 0.8522], ["O", 0.0482, 0.9012, 0.8706], ["Ge", 0.8624, 0.5138, 0.8647], ["Al", 0.0585, 0.0626, 0.887], ["O", 0.0685, 0.5043, 0.7444], ["O", 0.606, 0.9624, 0.7482], ["O", 0.1805, 0.3037, 0.7396]]}, "definitions": "The barrier for holes is the channel's valence edge less the insulator's, and that for electrons is the insulator's conduction edge less the channel's. By our own rule, the glass's valence edge passes over one filled level for every 20 anions, which in oxides usually puts it 0.2 to 0.7 eV under the highest, and with nitrogen can put it further. Its conduction edge passes over up to as many empty levels that are spread over fewer than ten atoms.", "run_times": ["r²SCAN and HSE06 on the channel's crystal (4 atoms): 11 s on 16 vCPUs (Intel Xeon).", "melt, quench and vibrations of the glass with PET-MAD, 6 runs (114 atoms): 1,152 to 2,386 s each on 4 vCPUs (AMD EPYC, Intel Xeon).", "r²SCAN relaxation of the glass in the DFT code, 6 runs (114 atoms): 178 to 1,010 s each on 16 vCPUs (Intel Xeon).", "levels of the glass in the DFT code, once with HSE06 and twice with dielectric-dependent PBE0, 6 runs (114 atoms): 486 to 1,150 s each on 16 vCPUs (AMD EPYC, Intel Xeon).", "melt and quench of the insulator on the channel with PET-MAD, 10 runs (291 atoms): 1,001 to 6,511 s each on 16 vCPUs (AMD EPYC, Intel Xeon).", "r²SCAN relaxation of the stack in the DFT code, 10 runs (381 atoms): 354 to 952 s each on 16 vCPUs (AMD EPYC, Intel Xeon)."]}